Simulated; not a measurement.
{"film": "Cu", "face": "Cu(111)", "precursor": "Cu(P(CH3)3)Cp", "co_reactants": ["CH3CH2I", "H2"], "abbreviations": {"CpH": "cyclopentadiene, C5H6", "Cp": "cyclopentadienyl, C5H5"}, "about": "A calculated cycle of thermal atomic layer deposition (ALD), in growth on one face of the film itself, so it says nothing of nucleation on another material. Its values are calculated, and use a measurement only where they say so. The precursor and the process may never have been tried, and volatility wasn't calculated. * marks an adsorbed species, (g) a gas and (s) a solid. Formulas show which atoms are joined, and no multiple bonds.", "caveat": "In rev-vdW-DF2's tests of this slab with Cl, CO and an adatom, a finer k-mesh than the energies' moved an energy of adsorption by up to 0.02 eV (1.4%), a wider cell (where the site was the same) by 0.03 eV (2.2%), and more held layers by 0.04 eV (3.0%), where the percentages are of those energies' mean size.", "series": ["Thermal ALD on Cu(111) with CH3CH2I and then H2, in which the metal's precursor changes", "Thermal ALD on Cu(111) from Cu(P(CH3)3)Cp, in which the co-reactant changes", "Thermal ALD from Cu(P(CH3)3)Cp and CH3CH2I and then H2, in which the film or its face changes"], "conditions": "Cu(P(CH3)3)Cp at 10 Pa for 2 s, then CH3CH2I at 100 Pa for 10 s, then H2 at 100 Pa for 10 s, each followed by 5 s in vacuum.", "method": {"slab": "The slab was cut from the crystal at rev-vdW-DF2's lattice (a = 3.608 Å), and is 6.2 Å thick, with its lowest 50% of atoms held.", "dft": "Plane-wave PAW DFT in our DFT code. Each adsorbed fragment and each step was calculated alone on a slab about 11 to 14 Å wide. Learned potentials proposed poses and paths, and rev-vdW-DF2 gave the structures and the adsorbates' harmonic vibrations. r²SCAN+rVV10, optB88-vdW and RPBE are single points on those. optB88-vdW is close kin to rev-vdW-DF2, so their agreement shows little. RPBE has no dispersion, and can leave a molecule unbound on those structures, which acts as a false barrier to its landing, so its kinetics means little for bulky precursors.", "network": "The steps were listed by rule: the loss of each ligand, the scissions of small fragments, chosen transfers of H and of ligands, and the ways to volatile products. A step outside that list may be faster. A metal complex or silane that any of our cycles doses is taken only in the pose in which it lands, even where a step makes it on the face. Some have a form that is lower by 0.2 to about 2 eV, so such a step can be far too slow. A larger ligand breaks down only by the one or two routes that a rough search with the learned potential PET-MAD found easiest, and takes H in one order. That choice matters: for one Ru precursor, adding other cycles' carbon fragments cut the growth 7 to 600 times, and the precursor's own deposition thousands of times.", "rates": "Harmonic transition-state theory, on the adsorbates' own modes less a saddle's lowest, with those under 50 cm⁻¹ raised to that, and ideal gases with their full entropy. There's no tunnelling, and equivalent paths count once. Diffusion and a molecule's landing in its adsorbed state are assumed to have no barrier. An atom joins or leaves a solid, with no barrier, as a bare adatom. On a flat face a lone one usually lies well above the solid, so the last ligand may leave more easily at a real step or island. A metal atom can also do so with one of the face's O, as at a kink, and in a further run with one halogen. Either can give etching, which may or may not be real. Where DFT's layers of a compound film's own elements, or of Al or Zn, gather into islands, atoms also pass straight between those and the solids, which can speed etching as well as growth, though a step's values are a lone adatom's. Other atoms first have to leave theirs.", "simulation": "Our own mean-field rate equations, with 15 sites a nm² and nothing fitted to measurements, ran from the clean face for up to 100 cycles. Residues can go on building up for thousands, so even a growth that isn't marked as still changing may later fall, or stop. By-products never return, one with a metal, Si or B but no C or H leaves no faster than its vapour pressure in that functional allows (where it isn't also a reactant, and the calculated solids and 100 Pa of O2 can make it up; RPBE's is often many powers of ten above the others', and can give false etching), and the face keeps its structure. In a cycle, residues stay on top and block the face, and a solid that their chemical potentials favour is only noted. The precursor was also run by itself, on the steps that all its cycles on this face share, and once more with its metal's carbides, nitrides, oxides and phosphides free to grow and one atomic layer of the film within reach. Any carbon of its own can also become graphite, with no barrier, in a third such run, and in no other. In those three its own O, and its N except on a nitride, are crowded as its other fragments are. No other solid has a surface of its own, so the model can miss the growth of an oxide that ends a real window. The cycles ended sooner only where they repeated exactly, or were very slow to integrate. Any others are marked as still changing if their deposit varied by over 5% plus 0.005 atoms a nm² in the last 30, unless they swing. A swing's mean can depend on the time steps. Bare foreign adatoms that are under 1e-20 a site name no solid, unless the face also holds islands of them, or bare carbon chains.", "crowding": "A fragment's binding weakens as in DFT's layers of it, or of one with the same two or more atoms other than H, and steeply beyond the densest, which a small cell can make too sharp for a large ligand. Any other, and NH3, is raised by the layer's spreading pressure times its van der Waals footprint, and if it's volatile by at most its binding. Any attraction in DFT's layers is left out, unless single atoms gather into islands. A gas with a calculated vapour pressure counts as volatile above 1e-4 Pa, a sharp switch that can itself start or stop the growth. Only this cycle's own layers lend their curves, so another cycle on this face may crowd the same fragment differently. A molecule that may lie on top of the layer takes almost no room, so one that evaporates slowly can pile up past a layer. A metal complex's saddle is raised as its reactants are, and any other by the mean of its two sides. There are no hydrogen bonds between unlike species, so NH3 and H2O are hindered too much. In 5678 of our rev-vdW-DF2 calculations of a fragment or a saddle in a layer of another, made after this rule was chosen, the mean rise was 0.52 eV, and 0.80 eV by this rule, whose mean error was 0.50 eV (77% of the rises' mean size). 40% of those layers were of O, CO, Cl or F, and 75% on pure metals. A full layer can jam, since a step's products need their whole size in it, which can give a false lack of growth. Growth can be very sensitive to those sizes: making one residue 7% smaller cut one cycle's a hundredfold, and giving fragments that differ only in H their own sizes, in place of one, moved some onsets by over 200 K, in several functionals alike. The model also assumes that H crowds only H, that bare metal atoms crowd only each other, that a co-reactant's own O, N, halogen, Si, B, Al or Zn species crowd only each other (but for O beside a halide or oxide precursor), and that all the rest crowd each other. In DFT's layers those groups do crowd each other. The assumption stands in for a real layer's defects and for reactions on top of it, so the groups' amounts can add up to more than a real face holds. One further run has a single group. Where a layer was calculated in two cells, and its lone fragment binds more strongly in the wider one than in the narrower, that gain is left out, as is any smaller repulsion."}, "checks_against_measurements": ["This model missed our pass mark against published processes (70% of each outcome right, and temperatures within 50 K, better than guessing their median and 75% in order). So did an earlier version, whose cases guided its changes. It ran at its own doses, on flat faces, and is fitted to no case, but wasn't built blind to any. Growth counted, self-limited or not, at any temperature that the paper tried, unless one foreign solid stayed favoured. The figures are rev-vdW-DF2's. Its new cases are too few for a pass. Of 6 processes that grew the metal, it grew it in 3, but all of those are just old cases with one more dose. In 6 that grew an oxide or a nitride, it grew no metal, but nothing else either. For 7 precursors, its temperatures of decomposition were a mean 219 K from the published ones (42% of the absolute temperature; +162 K with its sign), or 120 K (23%; +40 K) if their carbon can become graphite, against 85 K for guessing their median. Many of the published ones are only upper bounds, and one is disputed. On the old cases, which are no test of the changes, it grew the metal in 19 of the 24 that did (RPBE in 4, and rev-vdW-DF2 in 2 if every adsorbate crowds every other), and wrongly in 3 of the 11 that didn't. It was off by 78 K (16%; +58 K) in 18 lowest reported temperatures of growth, against 47 K for guessing, and by 267 K (50%; +255 K) in 8 of decomposition, or 126 K (24%; +37 K) with graphite, against 86 K. Temperatures outside 50 to 650 °C count as those ends, and without graphite 9 of the 15 precursors didn't decompose below 650 °C. Most of the processes that grew the metal burn the ligands of Ru, Rh or Ir, and none confirms the model's growth from a chloride, or of a silicide or an aluminide.", "The model also missed our pass mark on published processes for Co, Cu, Ni, Pt, W and four nitrides, with no silicide or aluminide among them. They were listed beforehand, but the model was then changed after runs on closely related cycles, and a few weren't calculated. In rev-vdW-DF2 it grew the metal in 13 of 15 that did (7 if every adsorbate crowds every other, and 4 in RPBE), though two of those were only a Cu precursor's own decomposition. The count stayed at 13 until more of nitrogen's steps were added, which made it 14, but that came after these results had been seen, so the gain is no test. It grew the metal in just 2 of 12 more that had been set aside as poorer tests. It grew a conducting nitride in 2 of 10 that did, and only from 450 °C. Of 28 that gave an oxide, another nitride or nothing, it wrongly grew the conductor in 11 (4 with that crowding), and nothing in 14. With O₂ or O₃ as the only co-reactant, all 12 processes of Co, Cu, Ni and W really gave oxides, but it gave the metal in 7. It was off by a mean 122 K (23% of the absolute temperature; +89 K with its sign) in 11 lowest reported temperatures of growth, most of all on the nitrides, against 79 K for guessing their median. In 11 temperatures of decomposition, many only bounds and none on Cu or Ni, it was off by 264 K (51%; +264 K), or 135 K (26%; +84 K) with graphite, against 66 K. Those figures count as 650 °C the 2 that didn't grow below that, and the 7 that didn't decompose (1 with graphite).", "Against the tabulated enthalpies of 26 whole reactions of 12 precursors (halides, carbonyls and RuO₄), for each molecule of precursor, the mean absolute error was 1.57 eV (47% of the mean size) in rev-vdW-DF2, 1.59 (47%) in r²SCAN+rVV10, 1.94 (57%) in optB88-vdW and 1.76 (52%) in RPBE. Every one was too far uphill in every method, so the methods' spread doesn't show this error. VASP repeated three of them in all but RPBE, and was a further 0.05 to 0.36 eV uphill (2% to 13% of the error). In rev-vdW-DF2, 93 differences between them of over 0.3 eV (5.1 on average) were 15% off, and 95% had the right sign. So rev-vdW-DF2 missed our pass mark (0.5 eV and 15%). For 3 that burn two precursors' ligands, the mean absolute error was 5.53 eV (8.9% of the mean size) in rev-vdW-DF2, 4.46 (7.1%) in r²SCAN+rVV10, 5.67 (9.1%) in optB88-vdW and 4.88 (7.8%) in RPBE. So rev-vdW-DF2 missed our pass mark (the same).", "Against 15 barriers of small molecules on Ru, Rh, Ir and NiAl, derived from measurements (three are those of functionals that match molecular beams, one of them RPBE), the mean absolute error was 0.41 eV (46% of the mean size) in rev-vdW-DF2, 0.50 (55%) in r²SCAN+rVV10, 0.35 (39%) in optB88-vdW and 0.16 (18%) in RPBE. On average rev-vdW-DF2 put the 7 from the gas 0.56 eV (77%) too low, the 5 splittings on the surface 0.29 eV (31%) too low and the 3 recombinations 0.28 eV (22%) too high. In rev-vdW-DF2, 29 differences between them of over 0.2 eV (0.87 on average) were 58% off, and 86% had the right sign. So rev-vdW-DF2 missed our pass mark (0.2 eV and 25%, with differences under 50% off and 85% right in sign). RPBE met it. Trends between faces are barely tested. No measured case had a halogen, a precursor or a large ligand, or was on Mo or a silicide.", "Against 9 binding energies of H, O and small molecules on Ru, Rh and Ir, derived from measurements, the mean absolute error was 0.33 eV (29% of the mean size) in rev-vdW-DF2, 0.49 (43%) in r²SCAN+rVV10, 0.33 (29%) in optB88-vdW and 0.29 (25%) in RPBE. In rev-vdW-DF2, all of them were too strong. RPBE's error is mostly that of NH₃ and two alkanes, which it binds too weakly or not at all. In rev-vdW-DF2, 7 differences between them of over 0.2 eV (0.61 on average) were 25% off, and 100% had the right sign. So rev-vdW-DF2 missed our pass mark (0.2 eV and 25%, with differences under 50% off and 85% right in sign). Trends between faces are barely tested. No measured case had a halogen, a precursor or a large ligand, or was on Mo or a compound."], "this_network": {"fragments": 58, "steps": {"with a saddle": 67, "with no saddle on their lowest proposed path": 1, "with an estimated top": 6, "dropped, since a fragment of theirs falls apart by itself": 1}, "layers": 11}, "how_steps_are_given": "Each functional's list is the reaction energy and the barrier (electronic, in eV), and log10 of the rate constant per second at 200, 300 and 400 °C. All are for the bare face, and count from reactants that lie apart, so crowding changes them. A rate is the constant times each reactant's coverage, and a landing's is for one site at its dose's pressure. The bonds and the prefactor are rev-vdW-DF2's, and the prefactor goes with the electronic barrier at 300 °C. The lists of fastest steps rank only scissions, chosen transfers and desorption, and not additions or most other reverse steps, which may be faster.", "cycle": {"simulation": "rev-vdW-DF2's at 225 °C", "outcome": "self-limited growth", "its last cycle's balance for each Cu atom, to two figures, without traces but with side reactions, which an endless supply of gas can make huge": "Cu(P(CH3)3)Cp(g) + 0.5 H2(g) → Cu(s) + CpH(g) + P(CH3)3(g)", "route": "One closed route along that cycle's net flows, for one unit of Cu. Others run beside it, so its net reaction needn't be the balance. On balance this route takes up no CH3CH2I.", "net": {"reaction": "Cu(P(CH3)3)Cp(g) + 1/2 H2(g) → Cu(s) + CpH(g) + P(CH3)3(g)", "agreement": "The functionals agree on the sign at 300 °C, where they differ by up to 0.07 eV, or 10% of its mean size.", "by_other_methods": {"about": "Enthalpy at 298 K, partly from measurement. The gases and the solid's free atoms are in each method, in Gaussians, with rev-vdW-DF2's vibrations. The atoms condense by their elements' measured enthalpies of sublimation (CRC Handbook, 2000), and a compound forms from its elements in rev-vdW-DF2. It has no spin–orbit coupling, whose lowering of a heavy atom would put deposition further downhill. No rate or simulation uses it. Against the tabulated enthalpies of 12 reductions of gaseous halides and oxides by H₂, the mean absolute error was 0.46 eV (20% of the mean size) in ωB97M-V, 0.55 (23%) in ωB97M(2) and 0.35 (15%) in CCSD(T). So ωB97M-V missed our pass mark (0.5 eV and 15%). On the 26 reactions by which the slabs' methods were checked, the mean absolute error was 0.72 eV (21% of the mean size) in ωB97M-V, 0.85 (25%) in ωB97M(2) and 0.32 (9.4%) in CCSD(T). On the 3 that burn ligands, the mean absolute error was 1.68 eV (2.7% of the mean size) in ωB97M-V, 1.68 (2.7%) in ωB97M(2) and 0.32 (2.1%) in CCSD(T) (on the 1 that gave a value). No scored case had Rh or Ir.", "enthalpy_at_25_°C_eV": {"CCSD(T)": 0.26, "ωB97M-V": -0.25, "ωB97M(2)": 0.28}}}, "doses": [{"dose": "Cu(P(CH3)3)Cp", "sum": "Cu(P(CH3)3)Cp(g) → Cu(s) + P(CH3)3(g) + (Cp)*", "steps": [{"step": "Cu(P(CH3)3)Cp(g) → Cu(P(CH3)3)(Cp)*", "rev-vdW-DF2": [-1.71, 0.0, 3.8, 3.7, 3.7], "r²SCAN+rVV10": [-2.17, 0.0, 3.8, 3.7, 3.7], "optB88-vdW": [-1.86, 0.0, 3.8, 3.7, 3.7], "RPBE": [0.12, 0.12, -2.1, -1.7, -1.4]}, {"step": "Cu(P(CH3)3)(Cp)* → Cu(P(CH3)3)* + (Cp)*", "note": "Its lowest proposed path had no saddle. Any further barrier is the height of a pose on that path over the lowest one.", "rev-vdW-DF2": [-0.26, 0.03, 11.6, 11.7, 11.7], "r²SCAN+rVV10": [-0.29, 0.0, 12.2, 12.2, 12.1], "optB88-vdW": [-0.21, 0.09, 11.0, 11.2, 11.3], "RPBE": [-0.36, 0.08, 11.2, 11.3, 11.4], "log10_prefactor": 12.0}, {"step": "Cu(P(CH3)3)* → Cu* + P(CH3)3*", "rev-vdW-DF2": [0.17, 0.7, 5.1, 6.4, 7.3], "r²SCAN+rVV10": [0.14, 0.63, 5.8, 6.9, 7.7], "optB88-vdW": [0.17, 0.71, 5.0, 6.3, 7.2], "RPBE": [0.54, 1.05, 1.4, 3.3, 4.6], "bonds_at_the_saddle": "Cu–P 2.43 Å", "log10_prefactor": 12.5}, {"step": "P(CH3)3* → P(CH3)3(g)", "rev-vdW-DF2": [1.46, 1.46, 1.7, 4.2, 6.0], "r²SCAN+rVV10": [1.77, 1.77, -1.5, 1.5, 3.7], "optB88-vdW": [1.51, 1.51, 1.2, 3.8, 5.6], "RPBE": [0.48, 0.48, 12.2, 12.8, 13.1], "log10_prefactor": 17.1}, {"step": "Cu* → Cu(s)"}]}, {"dose": "H2", "sum": "(Cp)* + 1/2 H2(g) → CpH(g)", "steps": [{"step": "H2(g) → H2*", "times": "1/2", "rev-vdW-DF2": [-0.04, 0.0, 5.8, 5.7, 5.7], "r²SCAN+rVV10": [-0.05, 0.0, 5.8, 5.7, 5.7], "optB88-vdW": [-0.05, 0.0, 5.8, 5.7, 5.7], "RPBE": [0.02, 0.02, 5.8, 5.7, 5.7]}, {"step": "H2* → 2 H*", "times": "1/2", "rev-vdW-DF2": [-0.37, 0.55, 4.8, 5.6, 6.2], "r²SCAN+rVV10": [-0.67, 0.33, 7.1, 7.5, 7.7], "optB88-vdW": [-0.27, 0.67, 3.5, 4.6, 5.3], "RPBE": [-0.19, 0.75, 2.7, 3.9, 4.7], "bonds_at_the_saddle": "H–H 1.00 Å", "log10_prefactor": 10.4}, {"step": "(Cp)* + H* → CpH*", "rev-vdW-DF2": [0.39, 1.02, 2.5, 4.4, 5.7], "r²SCAN+rVV10": [0.57, 1.14, 1.2, 3.3, 4.8], "optB88-vdW": [0.33, 1.05, 2.2, 4.1, 5.5], "RPBE": [0.25, 1.02, 2.5, 4.4, 5.7], "bonds_at_the_saddle": "C–H 1.50 Å", "log10_prefactor": 13.3}, {"step": "CpH* → CpH(g)", "rev-vdW-DF2": [0.61, 0.61, 10.7, 11.7, 12.4], "r²SCAN+rVV10": [0.98, 0.98, 6.8, 8.4, 9.6], "optB88-vdW": [0.6, 0.6, 10.9, 11.8, 12.5], "RPBE": [-0.63, 0.0, 13.0, 13.1, 13.1], "log10_prefactor": 17.1}]}]}, "competing_reactions": {"fastest_steps_of_each_reactant_and_ligand": {"Cu(P(CH3)3)(Cp)*": [{"step": "Cu(P(CH3)3)(Cp)* → Cu(P(CH3)3)* + (Cp)*", "values": "as above"}, {"step": "Cu(P(CH3)3)(Cp)* → Cu(Cp)* + P(CH3)3*", "rev-vdW-DF2": [-0.28, 0.41, 7.3, 8.1, 8.7], "r²SCAN+rVV10": [-0.3, 0.43, 7.0, 7.9, 8.4], "optB88-vdW": [-0.25, 0.4, 7.4, 8.2, 8.7], "RPBE": [-0.58, 0.52, 6.2, 7.1, 7.8], "bonds_at_the_saddle": "Cu–P 2.50 Å", "log10_prefactor": 11.7}, {"step": "Cu(P(CH3)3)(Cp)* + H* → Cu(P(CH3)3)* + CpH*", "note": "Its top isn't a converged saddle, but is held where a learned potential's was.", "rev-vdW-DF2": [0.13, 0.69, 6.2, 7.5, 8.4], "r²SCAN+rVV10": [0.29, 0.81, 4.9, 6.4, 7.5], "optB88-vdW": [0.13, 0.73, 5.8, 7.2, 8.1], "RPBE": [-0.1, 0.68, 6.4, 7.6, 8.5], "log10_prefactor": 13.6}, {"step": "Cu(P(CH3)3)(Cp)* → Cu(P(CH3)3)Cp(g)", "rev-vdW-DF2": [1.71, 1.71, -0.7, 2.4, 4.6], "r²SCAN+rVV10": [2.17, 2.17, -5.5, -1.6, 1.2], "optB88-vdW": [1.86, 1.86, -2.2, 1.1, 3.5], "RPBE": [-0.12, 0.0, 13.0, 13.1, 13.1], "log10_prefactor": 17.5}], "CH3CH2I*": [{"step": "CH3CH2I* → C2H5* + I*", "rev-vdW-DF2": [-0.65, 10.0, 10.6, 11.1], "r²SCAN+rVV10": [-0.97, 0.17, 13.0, 13.1, 13.1], "optB88-vdW": [-0.62, 0.43, 10.3, 10.9, 11.3], "RPBE": [-0.43, 0.51, 9.5, 10.2, 10.8], "bonds_at_the_saddle": "C–I 3.60 Å", "log10_prefactor": 14.7}, {"step": "CH3CH2I* → CH3CH2I(g)", "rev-vdW-DF2": [0.67, 0.67, 9.4, 10.5, 11.2], "r²SCAN+rVV10": [0.88, 0.88, 7.2, 8.7, 9.7], "optB88-vdW": [0.72, 0.72, 8.9, 10.1, 10.9], "RPBE": [-0.15, 0.0, 13.0, 13.1, 13.1], "log10_prefactor": 16.4}, {"step": "CH3CH2I* → CH3CHI* + H*", "rev-vdW-DF2": [0.69, 1.5, -1.7, 0.8, 2.5], "r²SCAN+rVV10": [0.49, 1.41, -0.8, 1.5, 3.2], "optB88-vdW": [0.74, 1.59, -2.7, 0.0, 1.8], "RPBE": [0.98, 1.81, -5.0, -2.0, 0.2], "bonds_at_the_saddle": "C–H 1.63 Å", "log10_prefactor": 14.0}], "H2*": [{"step": "H2* → H2(g)", "rev-vdW-DF2": [0.04, 0.04, 11.2, 11.1, 11.0], "r²SCAN+rVV10": [0.05, 0.05, 11.1, 11.1, 11.0], "optB88-vdW": [0.05, 0.05, 11.1, 11.0, 11.0], "RPBE": [-0.02, 0.0, 11.9, 11.6, 11.5], "log10_prefactor": 11.4}, {"step": "H2* → 2 H*", "values": "as above"}], "P(CH3)3*": [{"step": "P(CH3)3* → P(CH3)3(g)", "values": "as above"}, {"step": "P(CH3)3* → P(CH3)2* + CH3*", "rev-vdW-DF2": [0.85, 1.66, -4.4, -1.4, 0.7], "r²SCAN+rVV10": [0.63, 1.66, -4.4, -1.4, 0.8], "optB88-vdW": [0.95, 1.71, -4.9, -1.8, 0.4], "RPBE": [1.01, 1.84, -6.2, -2.9, -0.5], "bonds_at_the_saddle": "C–P 2.58 Å", "log10_prefactor": 13.3}], "(Cp)*": [{"step": "(Cp)* → cyclo[CCHCHCHCH]* + H*", "rev-vdW-DF2": [1.16, 1.86, -5.2, -2.1, 0.2], "r²SCAN+rVV10": [1.08, 1.89, -5.5, -2.3, 0.0], "optB88-vdW": [1.2, 1.93, -5.9, -2.6, -0.3], "RPBE": [1.2, 1.89, -5.5, -2.3, 0.0], "bonds_at_the_saddle": "C–H 1.81 Å", "log10_prefactor": 14.3}, {"step": "(Cp)* → CHCHCHCHCH*", "rev-vdW-DF2": [1.5, 1.93, -7.5, -4.0, -1.6], "r²SCAN+rVV10": [1.31, 1.86, -6.7, -3.4, -1.1], "optB88-vdW": [1.56, 2.01, -8.3, -4.7, -2.2], "RPBE": [1.61, 2.07, -9.0, -5.3, -2.7], "bonds_at_the_saddle": "C–C 2.40 Å", "log10_prefactor": 12.9}]}, "the_precursor_alone": {"about": "One dose and purge of the precursor on the clean face at 400 °C, in rev-vdW-DF2's simulation.", "gases_given_off_less_taken_up_per_nm2": {"Cu(P(CH3)3)Cp(g)": -4.4, "P(CH3)3(g)": 4.4, "CpH(g)": 1.5, "C2H2(g)": 0.018}, "left_on_each_nm2": {"(Cp)*": 1.7, "cyclo[CCHCHCHCH]*": 0.53, "Cu(cyclo[CCHCHCHCH])*": 0.43, "CHCCHCHC*": 0.19, "C2*": 0.088}, "one_of_its_routes": "Cu(P(CH3)3)Cp(g) → Cu(s) + P(CH3)3(g) + (Cp)*", "steps": [{"step": "Cu(P(CH3)3)Cp(g) → Cu(P(CH3)3)(Cp)*", "values": "as above"}, {"step": "Cu(P(CH3)3)(Cp)* → Cu(P(CH3)3)* + (Cp)*", "values": "as above"}, {"step": "Cu(P(CH3)3)* → Cu* + P(CH3)3*", "values": "as above"}, {"step": "P(CH3)3* → P(CH3)3(g)", "values": "as above"}, {"step": "Cu* → Cu(s)", "values": "as above"}]}, "by_thermodynamics": {"about": "Each reactant's most favourable overall reaction by itself or with the film, whatever its rate, among the calculated solids and this network's gases, by rev-vdW-DF2's free energy at 300 °C.", "Cu(P(CH3)3)Cp": {"reaction": "2 Cu(s) + Cu(P(CH3)3)Cp(g) → Cu3P(s) + 9/2 C(s) + 7/2 CH4(g)", "agreement": "The functionals agree on the sign at 300 °C, where they differ by up to 0.92 eV, or 18% of its mean size."}, "CH3CH2I": {"reaction": "Cu(s) + CH3CH2I(g) → CuI(s) + 3/4 C(s) + 5/4 CH4(g)", "agreement": "The functionals agree on the sign at 300 °C, where they differ by up to 0.48 eV, or 40% of its mean size."}, "H2": "none"}, "decomposition_in_the_gas": {"method": "Single points in Gaussian bases in our DFT code, on PBE0-D3(BJ) structures, for the single steps that a search with the learned potential OrbMol-v2 found likeliest. Saddles have transition-state theory's rates, and bonds that break without one a ceiling, from rejoining at every collision. The rates are for 10 Pa of the vapour in 100 Pa of N2, and are forward ones alone, so less is lost where the products rejoin. Surfaces, chains and routes of several steps aren't counted, and can be far faster. Against 5 measured rates of silanes' and aluminium alkyls' eliminations at high pressure, the rates were off by a mean factor of 18.1 in ωB97M-V, 19.8 in PBE0-D3(BJ) and 86.0 in r²SCAN-D4. As free-energy barriers, in ωB97M-V, 8 differences between them of over 0.2 eV (0.68 on average) were 29% off, and 100% had the right sign. So ωB97M-V missed our pass mark (tenfold, with differences under 50% off and 85% right in sign). No transition metal's rate was checked, nor the slowing at low pressure. These rates aren't in the simulation.", "Cu(P(CH3)3)Cp": {"fastest_at_400_°C": "Cu(P(CH3)3)Cp → CuCp + P(CH3)3", "doubts": ["Some of these results are doubtful; see the notes after them."], "log10 of a ceiling on the calculated channels' forward rate per second at 200, 300 and 400 °C": {"ωB97M-V": [-5.2, -1.2, 1.6], "PBE0-D3(BJ)": [-7.0, -2.7, 0.3], "r²SCAN-D4": [-10.7, -5.7, -2.3], "ωB97M(2)": [-9.4, -4.7, -1.4], "CCSD(T)": [-8.1, -3.6, -0.4]}, "notes_on_the_results": {"doubts": ["ωB97M-V's energy of Cu(P(CH3)3)Cp → CuCp + P(CH3)3 is 26 kJ/mol below CCSD(T)'s 240 (both electronic), so the main value is unsure."]}}, "CH3CH2I": {"fastest_at_400_°C": "CH3CH2I → C2H5 + I", "log10 of a ceiling on the calculated channels' forward rate per second at 200, 300 and 400 °C": {"ωB97M-V": [-9.1, -5.1, -2.4], "PBE0-D3(BJ)": [-9.4, -5.3, -2.5], "r²SCAN-D4": [-8.0, -4.2, -1.5], "ωB97M(2)": [-10.2, -6.0, -3.1], "CCSD(T)": [-10.0, -5.8, -3.0]}}, "H2": {"fastest_at_400_°C": "H2 → 2 H", "log10 of a ceiling on the calculated channels' forward rate per second at 200, 300 and 400 °C": {"ωB97M-V": [-39.8, -31.6, -25.8], "PBE0-D3(BJ)": [-38.0, -30.1, -24.5], "r²SCAN-D4": [-39.4, -31.3, -25.6], "ωB97M(2)": [-39.8, -31.6, -25.8], "CCSD(T)": [-40.2, -31.9, -26.1]}}}}, "simulated_growth": {"about": "Simulated every 25 °C. Growth is the metal's atoms a nm² in the last cycle, and counts from 0.15. It's unlimited, as in chemical vapour deposition, if it's over 30 or if a dose of the precursor by itself still deposits over a quarter as much after 200 to 1,900 s of it, on the shared steps, which lack any traps or routes that this cycle's add. That deposit may then still be changing, by tenfold or more. What one reactant deposits otherwise is named at about that share, and etching is a net loss of the metal. Such rates assume an endless supply of gas. Self-limited growth needn't be saturated, since the cycle may clear the residues that stop a reactant by itself. A window is where growth is self-limited, the metal's share of the deposit is within 9 at.% of the film's, the precursor doesn't go on depositing with its residues, and no foreign solid is named. One is named only if it's favoured at the end of every dose (in unlimited growth, of the precursor's), among the elements and the incomplete set of compounds, nearly all binary, that were calculated. The face also has to hold over one atom a nm² of each of its foreign elements, even if only in whole ligands, so a solid may be favoured within a window too. Of several, the one that gains most for each of its atoms is named, though another may be more stable. All four functionals put every checked deposition from a halide, a carbonyl or RuO4 too far uphill, by about half of its enthalpy's mean size, so a lack of growth, or etching, may be false even where they agree.", "doubt": "As the precursor lands, a ligand already lets go of much of its hold on the metal, so its binding includes that, and its first barriers aren't those of the whole molecule. Whether a search finds such a form is partly chance, and can make similar precursors' binding differ by over 2 eV. The precursor's carbon has no sink in the model's main runs, so any that stays shuts the face, and limits the growth by assumption. A lack of deposition by the precursor alone, or a window's upper end, is therefore no sign that it's stable. In the other limit, if its carbon can also become graphite with no barrier, which may be too easy, the precursor alone first goes on depositing at 400 °C in rev-vdW-DF2. Only bare C atoms and chains become graphite, so any other fragments can jam the face, and delay that by over 100 K. Up to 400 °C the film is etched as CuI in only some functionals (375 to 400 °C in RPBE), so that may be their error. At 375 °C that gas's vapour pressure is about 1e-5 Pa in rev-vdW-DF2, 1e-8 Pa in r²SCAN+rVV10, 1e-5 Pa in optB88-vdW and 1e2 Pa in RPBE.", "rev-vdW-DF2": {"outcomes": {"50 to 475 °C": "self-limited growth", "500 °C": "no growth of Cu", "525 to 650 °C": "etching"}, "°C": [100, 150, 200, 250, 300, 350, 400], "Cu in a cycle": [0.47, 1.9, 3.2, 3.2, 3.2, 3.5, 4.3], "Cu from the precursor alone, with no sink for its carbon": [0, 0, 0, 0, 0.016, 0.029, 0.028], "Cu from the precursor alone, if its residues can form solids, and its carbon graphite, with no barrier": [0, 0, 0, 0, 0.016, 0.028, 0.22], "C left in broken ligands by its first dose": [0, 0, 0, 0.043, 0.81, 3.0, 6.0]}, "r²SCAN+rVV10": {"outcomes": {"50 to 600 °C": "self-limited growth", "625 to 650 °C": "etching"}, "°C": [100, 150, 200, 250, 300, 350, 400], "Cu in a cycle": [0.81, 2.2, 2.6, 3.3, 3.3, 3.7, 4.8], "Cu from the precursor alone, with no sink for its carbon": [0, 0, 0, 0, 0.015, 0.024, 0.027], "Cu from the precursor alone, if its residues can form solids, and its carbon graphite, with no barrier": [0, 0, 0, 0, 0.016, 0.02, 0.65], "C left in broken ligands by its first dose": [0, 0, 0, 0.035, 0.71, 2.8, 5.6]}, "optB88-vdW": {"outcomes": {"50 to 100 °C": "no growth of Cu", "125 to 475 °C": "self-limited growth", "500 to 650 °C": "etching"}, "°C": [100, 150, 200, 250, 300, 350, 400], "Cu in a cycle": [0.13, 0.59, 2.2, 3.3, 3.4, 3.6, 4.2], "Cu from the precursor alone, with no sink for its carbon": [0, 0, 0, 0, 0.0084, 0.028, 0.026], "Cu from the precursor alone, if its residues can form solids, and its carbon graphite, with no barrier": [0, 0, 0, 0, 0.0084, 0.024, 0.15], "C left in broken ligands by its first dose": [0, 0, 0, 0.014, 0.3, 2.2, 5.8], "at_100_°C_where_the_cycles_give_no_growth": {"left_on_each_nm2": {"I*": 5.2, "(Cp)*": 3.2}, "most_limiting_step": "H2* → 2 H*, in the dose and purge of H2. Its barrier on the bare face is 0.67 eV. Made ten times faster both ways, it raises the growth a few cycles later from 0.13 to 0.33, the most of 5 tried that pile up no residue. Over the last 20 of 200 more cycles the mean growth is 0.33 with that haste, and 0.13 without."}}, "RPBE": {"outcomes": {"50 to 325 °C": "no growth of Cu", "350 to 650 °C": "etching"}, "°C": [100, 150, 200, 250, 300, 350, 400], "Cu in a cycle": [0, 0, 0, 0, -0.036, -0.3, -1.3], "Cu from the precursor alone, with no sink for its carbon": [0, 0, 0, 0, 0, 0, 0], "Cu from the precursor alone, if its residues can form solids, and its carbon graphite, with no barrier": [0, 0, 0, 0, 0, 0, 0], "C left in broken ligands by its first dose": [0, 0, 0, 0, 0, 0, 0], "at_325_°C_where_the_cycles_give_no_growth": {"left_on_each_nm2": {"I*": 3.2}}}, "rev-vdW-DF2, if every adsorbate crowds every other": {"50 to 150 °C": "no growth of Cu", "175 °C": "self-limited growth", "200 to 325 °C": "no growth of Cu", "350 to 600 °C": "self-limited growth", "625 to 650 °C": "etching"}, "rev-vdW-DF2, if a metal atom can join or leave the film with one halogen, as at a kink": {"50 to 475 °C": "self-limited growth", "500 °C": "no growth of Cu", "525 to 650 °C": "etching"}}, "one_simulated_cycle": {"about": "Cycle 33 of rev-vdW-DF2's simulation at 225 °C, on each nm². Only the largest amounts are given.", "doses": [{"dose": "Cu(P(CH3)3)Cp", "gases_given_off_less_taken_up": {"Cu(P(CH3)3)Cp(g)": -3.2, "P(CH3)3(g)": 3.2}, "left_after_its_purge": {"I*": 5.2, "(Cp)*": 3.2}}, {"dose": "CH3CH2I", "gases_given_off_less_taken_up": {"CpH(g)": 0.034, "CH3CH2I(g)": -0.032, "C2H4(g)": 0.032}, "left_after_its_purge": {"I*": 5.2, "(Cp)*": 3.1}}, {"dose": "H2", "gases_given_off_less_taken_up": {"CpH(g)": 3.1, "H2(g)": -1.6, "HI(g)": 0.031}, "left_after_its_purge": {"I*": 5.2}}]}, "simulated_window_up_to_400_°C": {"rev-vdW-DF2": "50 to 400 °C", "r²SCAN+rVV10": "50 to 400 °C", "optB88-vdW": "125 to 400 °C", "RPBE": "none", "agreement": "The functionals disagree on whether there is one.", "rev-vdW-DF2, if every adsorbate crowds every other": "175 and 350 to 400 °C", "rev-vdW-DF2, if a metal atom can join or leave the film with one halogen, as at a kink": "50 to 400 °C", "what the precursor's own deposition leaves of each window if its carbon can also become graphite with no barrier": {"rev-vdW-DF2": "50 to 400 °C", "r²SCAN+rVV10": "50 to 400 °C", "optB88-vdW": "125 to 400 °C"}, "caveat": "Within rev-vdW-DF2's window, a long dose of the precursor by itself favours solid C. It might go on decomposing on that solid, which the model can't show, so a real window may end far lower.", "solids_within_a_cycle": "At 225 °C rev-vdW-DF2 favours solid C after Cu(P(CH3)3)Cp, by 1.22 eV an atom; and C after CH3CH2I, by 1.26 eV an atom. The model keeps such atoms on top, for another dose to remove, so a real film may be less pure, or that solid."}}